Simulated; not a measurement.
{"series": "surface segregation, as the face changes (dopant: Ge; its sublattice: cation sites; crystal: InN; cover: none)", "what_changes": "the face", "about": "These values are gathered from the members' own records, and the series may have further members that aren't given here. A pair of members is compared in the methods that have both. The methods disagree on it if two put it in opposite orders, each by more than any stated margin, and it's otherwise too close to tell if one is within that margin. Signs are counted likewise. A percentage is null where the mean size is within the margin. Agreement between methods doesn't show that they're right.", "quantities": [{"quantity": "the segregation energy from a deep layer to the lowest site in the outermost layer of the atoms that it replaces, with any cover left in place, in eV", "methods_and_checks": ["Plane-wave PAW DFT on slabs in the DFT code, with no zero-point terms. The structures were relaxed with r²SCAN+rVV10, and any other method is a single point on those. This sort of step missed our check against measurements. Against 6 measured segregation enthalpies on Si(001) and Ge(001), r²SCAN+rVV10 was off by 0.29 eV on average (53% of their mean size), and too low in 4. On the same structures the error was 0.30 eV (53%) in HSE06-D3(BJ), 0.26 eV (47%) in rev-vdW-DF2, 0.28 eV (51%) in RPBE. Of 9 differences over 0.3 eV between those cases, r²SCAN+rVV10 had the right sign in 8, and was off by 0.39 eV (72%) on average. The references are all one laboratory's, from growth that may not have reached equilibrium, and no compound was checked. RPBE has no dispersion term, so can put a state that dispersion binds, as it does a large adsorbed molecule, far too high. The methods' agreement is therefore also counted without it. "], "members": [{"member": "(0001)-2×2 with metal adatoms", "note": "Its own record lists a doubt.", "r²SCAN+rVV10": 0.19, "HSE06-D3(BJ)": 0.1, "rev-vdW-DF2": 0.45, "RPBE": 0.55}, {"member": "(10-10)", "note": "The program warned of one of its states in HSE06-D3(BJ).", "r²SCAN+rVV10": -0.06, "HSE06-D3(BJ)": -0.01, "rev-vdW-DF2": -0.03, "RPBE": -0.09}], "agreement": {"margin": 0.03, "all methods but RPBE": {"on_each_member's_sign": {"agree": 1, "disagree": 0, "too_close_to_tell": 1}, "on_each_pair's_order": {"agree": 1, "disagree": 0}}, "all methods": {"on_each_member's_sign": {"agree": 1, "disagree": 0, "too_close_to_tell": 1}, "on_each_pair's_order": {"agree": 1, "disagree": 0}}, "HSE06-D3(BJ) against r²SCAN+rVV10": {"on_each_member's_sign": {"agree": 1, "disagree": 0, "too_close_to_tell": 1}, "on_each_pair's_order": {"agree": 1, "disagree": 0}, "mean_difference": -0.02, "mean_absolute_difference_as_percent_of_the_mean_size": 56.0, "mean_absolute_difference_in_changes_between_members_as_percent_of_their_mean_size": 56.0}, "rev-vdW-DF2 against r²SCAN+rVV10": {"on_each_member's_sign": {"agree": 1, "disagree": 0, "too_close_to_tell": 1}, "on_each_pair's_order": {"agree": 1, "disagree": 0}, "mean_difference": 0.145, "mean_absolute_difference_as_percent_of_the_mean_size": 116.0, "mean_absolute_difference_in_changes_between_members_as_percent_of_their_mean_size": 92.0}, "RPBE against r²SCAN+rVV10": {"on_each_member's_sign": {"agree": 2, "disagree": 0}, "on_each_pair's_order": {"agree": 1, "disagree": 0}, "mean_difference": 0.165, "mean_absolute_difference_as_percent_of_the_mean_size": 156.0, "mean_absolute_difference_in_changes_between_members_as_percent_of_their_mean_size": 156.0}}}, {"quantity": "the segregation energy from a deep layer to the lowest site in the second outermost layer of the atoms that it replaces, with any cover left in place, in eV", "methods_and_checks": ["Plane-wave PAW DFT on slabs in the DFT code, with no zero-point terms. The structures were relaxed with r²SCAN+rVV10, and any other method is a single point on those. This sort of step missed our check against measurements. Against 6 measured segregation enthalpies on Si(001) and Ge(001), r²SCAN+rVV10 was off by 0.29 eV on average (53% of their mean size), and too low in 4. On the same structures the error was 0.30 eV (53%) in HSE06-D3(BJ), 0.26 eV (47%) in rev-vdW-DF2, 0.28 eV (51%) in RPBE. Of 9 differences over 0.3 eV between those cases, r²SCAN+rVV10 had the right sign in 8, and was off by 0.39 eV (72%) on average. The references are all one laboratory's, from growth that may not have reached equilibrium, and no compound was checked. RPBE has no dispersion term, so can put a state that dispersion binds, as it does a large adsorbed molecule, far too high. The methods' agreement is therefore also counted without it. "], "members": [{"member": "(0001)-2×2 with metal adatoms", "note": "Its own record lists a doubt.", "r²SCAN+rVV10": -0.15, "HSE06-D3(BJ)": -0.19, "rev-vdW-DF2": -0.15, "RPBE": -0.15}, {"member": "(10-10)", "note": "The program warned of one of its states in HSE06-D3(BJ).", "r²SCAN+rVV10": -0.72, "HSE06-D3(BJ)": -0.75, "rev-vdW-DF2": -0.66, "RPBE": -0.65}], "agreement": {"margin": 0.03, "all methods but RPBE": {"on_each_member's_sign": {"agree": 2, "disagree": 0}, "on_each_pair's_order": {"agree": 1, "disagree": 0}}, "all methods": {"on_each_member's_sign": {"agree": 2, "disagree": 0}, "on_each_pair's_order": {"agree": 1, "disagree": 0}}, "HSE06-D3(BJ) against r²SCAN+rVV10": {"on_each_member's_sign": {"agree": 2, "disagree": 0}, "on_each_pair's_order": {"agree": 1, "disagree": 0}, "mean_difference": -0.035, "mean_absolute_difference_as_percent_of_the_mean_size": 8.0, "mean_absolute_difference_in_changes_between_members_as_percent_of_their_mean_size": 1.8}, "rev-vdW-DF2 against r²SCAN+rVV10": {"on_each_member's_sign": {"agree": 2, "disagree": 0}, "on_each_pair's_order": {"agree": 1, "disagree": 0}, "mean_difference": 0.03, "mean_absolute_difference_as_percent_of_the_mean_size": 6.9, "mean_absolute_difference_in_changes_between_members_as_percent_of_their_mean_size": 10.5}, "RPBE against r²SCAN+rVV10": {"on_each_member's_sign": {"agree": 2, "disagree": 0}, "on_each_pair's_order": {"agree": 1, "disagree": 0}, "mean_difference": 0.035, "mean_absolute_difference_as_percent_of_the_mean_size": 8.0, "mean_absolute_difference_in_changes_between_members_as_percent_of_their_mean_size": 12.3}}}]}